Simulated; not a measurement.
{"formula": "C14H10ClNO3S", "space_group": "P-1", "property": "relaxed structure and formation energy", "method": {"name": "r²SCAN+rVV10", "program": "dft", "known_error": "On molecular and organic crystals with hydrogen in our tests, none with a Hubbard U, it put 14 formation energies 0.1 eV per atom below their measured enthalpies, and made volumes 5% too small, on average. Its competing phases and elements may have used any of our builds. Put on one zero, their energies agreed within 0.13 meV per atom in nine of ten, but about one magnetic run in fifty ended in another state."}, "notes": ["DFT took every step of the relaxation. No distortion of lower symmetry was looked for, except any that an order of spins or orbitals brings, so the crystal may be unstable against one.", "The hull is built from a list of measured and predicted phases of these elements, in the same method. Most of those were relaxed by a learned potential and then loosely by DFT, which in a few left the potential's cell as it was.", "The formation energy leaves out zero-point energy, which matters with so much hydrogen.", "The cohesive energy is relative to free atoms, and not to free molecules.", "An organic compound can lie far above the hull and still keep, since its bonds change only over high barriers.", "The groups are judged by their atoms' distances, and leave out bonds to metals.", "A label such as C1 counts that element's sites, in the structure's order.", "The formation energy is relative to graphite, H₂ molecules, O₂ molecules, N₂ molecules, orthorhombic S₈ and Cl₂ molecules.", "Our list of phases has no other structure of this formula, so none was compared.", "In a crystal of molecules, the gap in r²SCAN+rVV10 was typically 35 to 45% narrower than by G₀W₀ in our tests."], "caution": "Some of these results are doubtful; see the notes after them.", "structure": {"cell": {"a": 7.558, "b": 7.153, "c": 13.259, "alpha": 95.26, "beta": 103.65, "gamma": 113.84}, "sites": [["C", "2i", 0.008, 0.3273, 0.1194], ["C", "2i", 0.0526, 0.7558, 0.9888], ["C", "2i", 0.1256, 0.6301, 0.8367], ["C", "2i", 0.2196, 0.3811, 0.1867], ["C", "2i", 0.2417, 0.4495, 0.3793], ["C", "2i", 0.2426, 0.7934, 0.0533], ["C", "2i", 0.2484, 0.341, 0.4687], ["C", "2i", 0.2511, 0.4126, 0.57], ["C", "2i", 0.2526, 0.15, 0.4434], ["C", "2i", 0.2603, 0.2898, 0.6446], ["C", "2i", 0.2643, 0.0265, 0.5166], ["C", "2i", 0.2682, 0.1006, 0.6186], ["C", "2i", 0.3161, 0.6686, 0.8998], ["C", "2i", 0.3718, 0.7479, 0.0078], ["H", "2i", 0.0495, 0.2105, 0.9755], ["H", "2i", 0.0794, 0.562, 0.7529], ["H", "2i", 0.2483, 0.5616, 0.5896], ["H", "2i", 0.2599, 0.3396, 0.7241], ["H", "2i", 0.2896, 0.857, 0.1375], ["H", "2i", 0.2702, 0.8797, 0.4953], ["H", "2i", 0.2789, 0.01, 0.679], ["H", "2i", 0.3155, 0.5497, 0.2029], ["H", "2i", 0.2881, 0.3032, 0.1452], ["H", "2i", 0.4195, 0.6353, 0.8658], ["O", "2i", 0.0626, 0.9255, 0.2439], ["O", "2i", 0.2446, 0.6212, 0.381], ["O", "2i", 0.4345, 0.1144, 0.2989], ["N", "2i", 0.2294, 0.3238, 0.2901], ["S", "2i", 0.2446, 0.1004, 0.3096], ["Cl", "2i", 0.391, 0.2092, 0.9126]], "relaxed_in": "r²SCAN+rVV10", "before_relaxation": {"source": "a measured one from the Crystallography Open Database", "space_group": "P-1", "cell": {"a": 7.266, "b": 7.474, "c": 13.317, "alpha": 97.5, "beta": 102.82, "gamma": 111.25}, "sites": [["C", "2i", 0.015, 0.339, 0.124], ["C", "2i", 0.0394, 0.7505, 0.9808], ["C", "2i", 0.1353, 0.6226, 0.842], ["C", "2i", 0.2273, 0.397, 0.1962], ["C", "2i", 0.23, 0.4452, 0.3859], ["C", "2i", 0.2316, 0.7926, 0.0457], ["C", "2i", 0.2422, 0.3396, 0.4715], ["C", "2i", 0.2448, 0.403, 0.5737], ["C", "2i", 0.2533, 0.1612, 0.4414], ["C", "2i", 0.2612, 0.2847, 0.6438], ["C", "2i", 0.2691, 0.0415, 0.5094], ["C", "2i", 0.2742, 0.1077, 0.612], ["C", "2i", 0.3223, 0.6631, 0.9029], ["C", "2i", 0.3643, 0.7447, 0.0016], ["H", "2i", 0.0548, 0.2172, 0.9919], ["H", "2i", 0.1028, 0.5636, 0.7708], ["H", "2i", 0.2357, 0.5223, 0.595], ["H", "2i", 0.2635, 0.325, 0.7133], ["H", "2i", 0.2701, 0.8517, 0.1173], ["H", "2i", 0.2759, 0.9213, 0.4875], ["H", "2i", 0.2868, 0.0313, 0.6608], ["H", "2i", 0.2995, 0.5395, 0.2127], ["H", "2i", 0.3025, 0.3411, 0.1596], ["H", "2i", 0.4188, 0.6345, 0.8762], ["O", "2i", 0.0695, 0.9592, 0.2423], ["O", "2i", 0.2219, 0.604, 0.3913], ["O", "2i", 0.4422, 0.1314, 0.2966], ["N", "2i", 0.2275, 0.3317, 0.2951], ["S", "2i", 0.2497, 0.1213, 0.3085], ["Cl", "2i", 0.3914, 0.2042, 0.9174]]}}, "values": {"formation_energy_eV_per_atom": -0.173, "energy_above_hull_meV_per_atom": 288, "cohesive_energy_eV_per_atom": 5.14, "band_gap_eV": 2.86, "gap_is_direct": true, "least_direct_gap_eV": 2.86, "density_g_per_cm3": 1.64, "volume_Å3_per_atom": 10.38, "magnetic_order": "none", "covalent_groups_of_non_metals_per_formula_unit": {"C14H10ClNO3S": 1}, "dimensions_of_bonding": 0, "is_polar": false, "nearest_neighbours_Å": {"C–H": 1.08, "C–O": 1.22, "C–C": 1.38, "C–N": 1.38, "O–S": 1.44, "C–Cl": 1.74}, "neighbours": {"C1 and C7": "3 C at 1.39 to 1.51 Å", "C2, C3, C6, C8, C10, C11, C12 and C13": "1 H at 1.08 to 1.09 Å and 2 C at 1.38 to 1.39 Å (C–C–C 117 to 121°)", "C4": "2 H at 1.09 Å (108° apart), 1 N at 1.46 Å and 1 C at 1.51 Å (N–C–C 114°)", "C5": "1 O at 1.22 Å, 1 N at 1.38 Å and 1 C at 1.48 Å", "C9": "2 C at 1.38 and 1.39 Å (123° apart) and 1 S at 1.76 Å", "C14": "2 C at 1.39 Å (121° apart) and 1 Cl at 1.74 Å", "H1, H2, H3, H4, H5, H6, H7, H8, H9 and H10": "1 C at 1.08 to 1.09 Å", "O1 and O3": "1 S at 1.44 Å", "O2": "1 C at 1.22 Å", "N": "2 C at 1.38 and 1.46 Å (124° apart) and 1 S at 1.69 Å", "S": "2 O at 1.44 Å (118° apart), 1 N at 1.69 Å and 1 C at 1.76 Å", "Cl": "1 C at 1.74 Å"}, "lowest_mixture_of_other_formulas": [{"formula": "C", "share_of_atoms": 0.467}, {"formula": "H2O", "space_group": "R-3", "share_of_atoms": 0.3, "formation_energy_eV_per_atom": -1.067, "structure_is_from": "the Materials Project"}, {"formula": "NH4Cl", "space_group": "P-43m", "share_of_atoms": 0.2, "formation_energy_eV_per_atom": -0.706, "structure_is_from": "the Materials Project"}, {"formula": "S", "share_of_atoms": 0.033}], "energy_above_that_mixture_meV_per_atom": 288}, "measured": ["Measured at an unlisted temperature: a = 7.266 Å, b = 7.474 Å, c = 13.317 Å, α = 97.50°, β = 102.82° and γ = 111.25° (Acta Crystallographica E, 2006; COD 2208017). The relaxed volume is 2.6% smaller. In the measured cell, the relaxed fractional coordinates put every atom but H within 0.25 Å of its measured place, and every H within 0.34 Å. A measured place of H is often rough, above all where it was found with X-rays, which hardly see H and put it too near the atom that it is bonded to. One C atom's 2 nearest C in the measured crystal lie at a mean of 1.33 Å, and in the relaxed one the same atoms lie at a mean of 1.39 Å. Either the calculation or the measurement may be at fault, since published coordinates are often much less sure than the cell."], "notes_on_the_results": {"notes": ["The strongest bonds, judged by their lengths, form separate C₁₄H₁₀O₃NSCl groups, and the shortest contact between those is H–H at 2.12 Å. Between atoms other than H it is C–O at 3.10 Å.", "Started from a learned potential's guess instead, DFT ends with 60 of the 60 atoms over 0.15 Å from the places that are given, by up to 0.85 Å for H, in a cell that is strained by up to 7%. That is 28 meV lower for all 60 atoms together, though on another k-mesh.", "No moments survive from a start with parallel spins.", "The band gap is direct, at the zone-boundary point k = (0, 0.5, 0). The valence bands are as high at the zone-boundary point k = (0, 0.5, −0.5), to within 0.01 eV. The conduction bands are as low at the zone-boundary point k = (0.5, 0, 0), to within 0.01 eV. Here k is in the reciprocal axes of the conventional cell."]}, "run_times": {"relaxation_and_ground_state": ["The learned potential PET-MAD, first guess at the structure, which DFT may not use (60 atoms): 61 s on 4 vCPUs (AMD EPYC).", "r²SCAN+rVV10 single point, 2 runs (60 atoms, 18 k-points, spin-polarised): 12 to 18 s each on 16 vCPUs.", "r²SCAN+rVV10 relaxation, 6 runs (60 atoms): from 11 s (18 k-points, 2 steps) to 59 s (18 k-points, 12 steps) on 16 vCPUs, summing to 3.9 min.", "r²SCAN+rVV10 single point with band energies, 3 runs (60 atoms, 18 k-points): from 13 s (bands at 30 k-points) to 26 s (bands at 95 k-points) on 16 vCPUs (AMD EPYC), summing to 57 s.", "Together these used 90 vCPU-minutes."]}}